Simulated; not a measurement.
{"formula": "BSF", "space_group": "P2_1/m", "property": "Bader charges", "method": {"name": "r²SCAN+rVV10, with Bader's analysis of the density", "program": "our DFT code", "known_error": "In our tests on over 100 crystals, our DFT code's and VASP's mean charges of an element differed by 0.01 e in the median, and by about 0.3 e at most, in perchlorates, where our DFT code's match a calculation with all the electrons."}, "notes": ["A Bader charge is not an oxidation state: in a salt it's usually smaller, and in an alloy it also counts how the atoms share the space.", "Our own script averages the atoms' charges, and gives any maximum of the density on a bond between two like atoms of a non-metal or metalloid to those atoms.", "The remaining notes are on the crystal's structure and ground state.", "The gap in r²SCAN+rVV10 is typically 20 to 30% too narrow, by our tests."], "values": {"mean_charges_e": {"B": 1.91, "S": -1.05, "F": -0.86}, "mean_basin_volumes_Å3": {"B": 2.9, "S": 25.1, "F": 15.9}}, "structure": {"cell": {"a": 4.895, "b": 3.068, "c": 5.971, "beta": 94.47}, "sites": [["B", "2e", 0.0291, 0.25, 0.3297], ["S", "2e", 0.2141, 0.25, 0.6422], ["F", "2e", 0.1891, 0.25, 0.1585]], "relaxed_in": "r²SCAN+rVV10", "starting_structure": "a calculated one from the Alexandria database"}, "ground_state": {"method": "r²SCAN+rVV10", "program": "our DFT code", "energy_above_hull_meV_per_atom": 73, "magnetic_order": "none"}, "notes_on_the_results": {"notes": ["The remaining notes are on the crystal's structure and ground state.", "The crystal lies 73 meV per atom above another structure of this formula, one from our own calculations in space group P3m1, whose strongest bonds, judged by their lengths, form layers."]}, "run_times": {"this_property": ["Our DFT code, r²SCAN+rVV10 single point with Bader charges (6 atoms, 420 k-points): 16 s on 4 vCPUs (Intel Xeon)."]}}